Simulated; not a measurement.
{"formula": "CuMgO2", "space_group": "I4_1/amd", "property": "relaxed structure and formation energy", "method": {"name": "r²SCAN+U (U = 3 eV on Cu)", "program": "dft", "known_error": "On oxides, oxysalts and halides of mono- and divalent Cu in our tests, each left out of the fit of its elements' energies, it missed measured formation enthalpies by 0.02 eV per atom on average. Its competing phases and elements may have used any of our builds. Put on one zero, their energies agreed within 0.13 meV per atom in nine of ten, but about one magnetic run in fifty ended in another state."}, "notes": ["A learned potential took the relaxation's first steps, and DFT finished it. No distortion of lower symmetry was looked for, except any that an order of spins or orbitals brings, so the crystal may be unstable against one.", "The hull is built from a list of measured and predicted phases of these elements, in the same method. Most of those were relaxed by a learned potential and then loosely by DFT, which in a few left the potential's cell as it was.", "The energies of the metals with a U, and of O₂, F₂ and Cl₂, each have a shift that is fitted to measured formation enthalpies.", "The formation energy is relative to Cu's fitted energy, hcp Mg and O₂'s fitted energy.", "In our tests on ten oxides and oxychlorides of divalent Cu, the gap in r²SCAN with a U missed measured ones by 0.4 eV on average, and was from 1.0 too narrow to 0.4 too wide.", "r²SCAN+U can choose the wrong magnetic order, or give one to a crystal that really has none."], "caution": "Some of these results are doubtful; see the notes after them.", "values": {"formation_energy_eV_per_atom": -1.899, "energy_above_hull_meV_per_atom": 31, "band_gap_eV": 2.04, "gap_is_direct": false, "least_direct_gap_eV": 2.32, "density_g_per_cm3": 5.15, "volume_Å3_per_atom": 9.66, "magnetic_order": "antiferromagnetic", "kind_of_order_is_decided_in_this_method": true, "net_moment_μB_per_formula_unit": 0.0, "dimensions_of_bonding": 3, "is_polar": false, "nearest_neighbours_Å": {"Cu–O": 1.98, "Mg–O": 2.08}, "neighbours": {"Cu": "6 O (4 at 1.98 and 2 at 2.65 Å) [CuO₄ square, angles 86 to 94°]", "Mg": "6 O (4 at 2.08 and 2 at 2.13 Å) [MgO₆ octahedron, angles 84 to 96°]", "O": "3 Cu (2 at 1.98 and 1 at 2.65 Å) and 3 Mg (2 at 2.08 and 1 at 2.13 Å)"}, "shortest_distances_of_other_pairs_Å": {"Cu–Cu": 2.85, "Cu–Mg": 2.85, "Mg–Mg": 2.85}, "lowest_mixture_of_other_formulas": [{"formula": "CuO", "space_group": "C2/c", "share_of_atoms": 0.5, "formation_energy_eV_per_atom": -0.813, "structure_is_from": "the Materials Project"}, {"formula": "MgO", "space_group": "Fm-3m", "share_of_atoms": 0.5, "formation_energy_eV_per_atom": -3.047, "structure_is_from": "the Materials Project"}], "energy_above_that_mixture_meV_per_atom": 31}, "structure": {"origin_choice": 2, "cell": {"a": 5.693, "c": 9.537}, "sites": [["Cu", "8c", 0, 0, 0], ["Mg", "8d", 0, 0, 0.5], ["O", "16h", 0, 0.0121, 0.7227]], "relaxed_in": "r²SCAN+U (U = 3 eV on Cu)", "before_relaxation": {"source": "a calculated one from the Alexandria database", "space_group": "I4_1/amd", "origin_choice": 2, "cell": {"a": 5.724, "c": 9.892}, "sites": [["Cu", "8c", 0, 0, 0], ["Mg", "8d", 0, 0, 0.5], ["O", "16h", 0, 0.0136, 0.7163]]}}, "notes_on_the_results": {"notes": ["Through its 6 O, Cu shares edges with 6 Cu and 6 Mg, and corners with 6 Mg. Through its 6 O, Mg shares edges with 6 Cu and 6 Mg, and corners with 6 Cu.", "Another structure of this formula, one from the Materials Project in space group Cmme, lies 3 meV per atom below the crystal, which counts as a tie, and its volume is about 2% smaller.", "Occupations of the d shells' natural orbitals, out of 1 for each spin, with U = 3 eV on Cu: Cu, majority 1.00 × 3, 0.99 × 2 and minority 1.00 × 3, 0.98, 0.36.", "The electrons with a U may settle in several states, and this is the lowest that a search found in this cell.", "The band gap is indirect, from Γ to the zone-boundary point k = (0.5, 0.5, 0.5). The least direct gap lies at a point near k = (0.4, 0, 0.22). Here k is in the reciprocal axes of the conventional cell."]}, "run_times": {"relaxation_and_ground_state": ["The learned potential PET-MAD, first guess at the structure, which DFT may not use (16 atoms): 12 s on 4 vCPUs (Intel Xeon).", "r²SCAN+U single point, 15 runs: from 7 s (16 atoms, 75 k-points, light settings) to 26 s (32 atoms, 32 k-points, spin-polarised, light settings) on 4 vCPUs (AMD EPYC), summing to 3.8 min.", "r²SCAN+U single point (16 atoms, 245 k-points, spin-polarised): 12 s on 16 vCPUs (AMD EPYC).", "r²SCAN+U search for the lowest filling of the orbitals, 2 runs (16 atoms, 16 k-points, spin-polarised, light settings): 9 to 71 s each on 4 vCPUs (AMD EPYC).", "r²SCAN+U relaxation (16 atoms, 75 k-points, spin-polarised, 6 steps): 14 s on 16 vCPUs (AMD EPYC).", "r²SCAN+U single point with band energies, 2 runs (16 atoms, 245 k-points, spin-polarised): 11 s (bands at 29 k-points) and 15 s (bands at 77 k-points) on 16 vCPUs (AMD EPYC).", "Together these used 35 vCPU-minutes."]}}